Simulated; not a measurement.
{"step": "RuO3(OH)* → RuO3* + OH*", "face": "CsCl-type RuSi(110)", "about": "Part of a network of reactions for the thermal atomic layer deposition of RuSi on itself. The slab was cut from the crystal at rev-vdW-DF2's lattice (a = 2.931 Å), and is 6.3 Å thick, with its lowest 50% of atoms held and Ru and Si outermost. In rev-vdW-DF2 it had the lowest surface energy of 8 endings of 5 low-index faces that aren't polar, each in its smallest cell, at chemical potentials midway between those of the film's equilibria with its two neighbouring solids. In rev-vdW-DF2's tests of this slab with Cl, CO and an adatom, a finer k-mesh than the energies' moved an energy of adsorption by up to 0.03 eV (1.5%), a wider cell (where the site was the same) by 0.02 eV (1.1%), and more held layers by 0.04 eV (2.2%), where the percentages are of those energies' mean size. The film is taken to be this form of the crystal, though it may grow in another, or be amorphous.", "method": "Plane-wave PAW DFT in our DFT code. rev-vdW-DF2 made the structures and vibrations, from starts that learned potentials proposed, and r²SCAN+rVV10, optB88-vdW and RPBE are single points on those structures. optB88-vdW is close kin to rev-vdW-DF2, so their agreement shows little, and RPBE has no dispersion, so it binds large fragments too weakly. A star marks what is adsorbed. Each fragment is alone in its cell on a clean face, where a film that grows is crowded and rough. Energies are electronic, with no zero-point energy unless they say so. The slab is Ru32Si32, with its lowest 32 atoms held, in a cell of 0.97 nm² by 22.5 Å, with a dipole correction. Its k-mesh is 2×2 shifted for structures and 3×3 for energies, which are extrapolated from a Gaussian smearing of 0.2 eV. Each energy had a search for lower electronic states. rev-vdW-DF2's also tested for a magnet, and the other methods have spin only where it found one. Wavenumbers are with the slab held still, so by the reduced mass the stretch of a bond to one of its atoms is too low, by up to about half where that atom is much the lighter. Reactants and products are each at their lowest found, and apart, from runs that aren't among those timed here. Atoms count as bonded within 1.22 times the sum of their covalent radii plus 0.1 Å, and hollows of different stacking aren't told apart.", "search": "The learned potential PET-MAD began 18 scans and 40 guesses with the bonds half made, and refined the lowest, which it also tried at 24 other places. Another learned potential climbed from 32 copies of the lowest tops. DFT tried 1 of the lowest paths, and a lower one may exist. Moves between sites and conformers are taken to be faster than the step. One calculator jumped between all these structures, which is the likely cause of any warning on its trajectory's energy.", "known_errors": ["Against 15 barriers of small molecules on Ru, Rh, Ir and NiAl, derived from measurements (three are those of functionals that match molecular beams, one of them RPBE), the mean absolute error was 0.41 eV (46% of the mean size) in rev-vdW-DF2, 0.50 (55%) in r²SCAN+rVV10, 0.35 (39%) in optB88-vdW and 0.16 (18%) in RPBE. On average rev-vdW-DF2 put the 7 from the gas 0.56 eV (77%) too low, the 5 splittings on the surface 0.29 eV (31%) too low and the 3 recombinations 0.28 eV (22%) too high. In rev-vdW-DF2, 29 differences between them of over 0.2 eV (0.87 on average) were 58% off, and 86% had the right sign. So rev-vdW-DF2 missed our pass mark (0.2 eV and 25%, with differences under 50% off and 85% right in sign). RPBE met it. Trends between faces are barely tested. No measured case had a halogen, a precursor or a large ligand, or was on Mo or a silicide.", "In all 26 whole reactions that were checked against tabulated enthalpies (of metal halides, carbonyls and RuO₄), all four methods put the way from the gaseous precursor to the film too far uphill, by a mean 1.6 to 1.9 eV a molecule (47% to 57% of the mean size). Their spread doesn't show this error, and how it's shared among the steps is unknown.", "A random 162 steps were searched again on PET-MAD alone, about three times as hard and from another seed. In rev-vdW-DF2 its top was over 0.1 eV lower (about 14% of a typical barrier) in 24, and that much higher in 11. Only 10 of the lower ones were converged saddles that lead to the products, and those were at most 0.5 eV lower.", "As a test of the program alone, VASP made r²SCAN+rVV10 single points on the same structures for 1099 steps of smaller fragments without spin. Its barriers differed from our DFT code's by a mean 0.004 eV (0.6% of their mean size), and by at most 0.03."], "outcome": "On the lowest proposed path DFT couldn't converge this step's saddle, so the barrier is only an estimate, which may be too high or too low. The top is no stationary point: DFT relaxed it with its reacting coordinates held where PET-MAD's path was highest, and with springs on any other bond within the adsorbate that was about to part. ", "in_rev-vdW-DF2": {"apart": {"RuO3(OH)*": "Ru to 1 Ru and 3 Si; O to 1 Si (×4)", "OH*": "O to 1 Si"}, "at_the_top": {"bonds_to_the_slab_Å": {"Ru1–Ru(s)": [2.33], "Ru1–Si(s)": [2.46, 2.71], "O2–Si(s)": [1.71], "O4–Si(s)": [1.66], "O4–Ru(s)": [2.23], "O5–Si(s)": [1.68], "O5–Ru(s)": [2.31], "O6–Si(s)": [1.72], "O6–Ru(s)": [2.31]}, "own_bonds_Å": {"O2–H3": 0.97, "Ru1–O4": 2.16, "Ru1–O5": 2.05, "Ru1–O6": 2.02}, "bader_charge_e": -3.9, "bader_charges_e": {"Ru1": 0.75, "O2": -1.35, "H3": 0.57, "O4": -1.34, "O5": -1.27, "O6": -1.25}, "work_function_eV": {"clean": 5.14, "with_it": 4.95}, "d_band_centre_of_the_bonded_atoms_when_clean_eV": -1.33, "moment_of_the_cell_μB": 1.06, "largest_move_of_a_slab_atom_Å": 1.6, "wavenumbers_cm-1": "41i 111 115 137 169 191 209 241 297 382 418 436 558 569 606 675 792 3650", "structure_Å": "Ru1 0.00 0.00 1.70; O2 2.78 -0.76 2.29; H3 3.22 -0.12 2.87; O4 -1.29 -1.73 1.59; O5 -1.91 0.70 1.90; O6 0.90 1.79 1.45; Si(s) -0.08 1.81 0.03; Si(s) -2.59 -0.72 1.33; Ru(s) 0.97 -0.85 -0.24; Si(s) 3.33 -0.85 0.67; Ru(s) -0.81 -3.12 -0.08; Ru(s) -2.64 1.71 -0.05; Ru(s) 2.56 1.55 -0.14"}}, "notes": ["RuO3* has no energy, as no state of it was found."], "notes_on_the_results": {"doubts": ["The top moves an atom of the slab by 1.6 Å, so it doesn't simply lie on the face as that was cut."]}, "run_times": ["a search for a fragment's poses with the learned potential PET-MAD (70 atoms): 483 s on 16 vCPUs (AMD EPYC).", "a search for a step's saddles with the learned potential PET-MAD (70 atoms): 1,908 s on 16 vCPUs (AMD EPYC).", "rev-vdW-DF2 search for a saddle and its ends in our DFT code, with the learned potential PET-MAD choosing the steps (70 atoms): 1,351 s on 16 vCPUs (AMD EPYC).", "rev-vdW-DF2 relaxation of a slab in our DFT code (64 atoms): 22 s on 16 vCPUs (AMD EPYC).", "rev-vdW-DF2 single point on a slab in our DFT code, with a search for lower electronic states, 3 runs (64 to 70 atoms): 13 to 457 s each on 16 vCPUs (AMD EPYC, Intel Xeon).", "r²SCAN+rVV10 single point on a slab in our DFT code, with a search for lower electronic states, 2 runs (64 to 70 atoms): 57 to 366 s each on 16 vCPUs (AMD EPYC).", "optB88-vdW single point on a slab in our DFT code, with a search for lower electronic states, 2 runs (64 to 70 atoms): 25 to 266 s each on 16 vCPUs (AMD EPYC, Intel Xeon).", "RPBE single point on a slab in our DFT code, with a search for lower electronic states, 2 runs (64 to 70 atoms): 15 to 243 s each on 16 vCPUs (AMD EPYC, Intel Xeon).", "searches for saddles and their ends with a learned potential, and not DFT (70 atoms): 41 s on one shared H100.", "rev-vdW-DF2 force constants of an adsorbate by finite differences in our DFT code (70 atoms): 708 s on 16 vCPUs (AMD EPYC)."]}